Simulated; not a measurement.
{"title": "Selective deposition: H₂ [hydrogen] on what Ru(EtCp)(dmpd) [(2,4-dimethylpentadienyl)(ethylcyclopentadienyl)ruthenium] leaves on hydroxylated monoclinic ZrO₂(-111), with 4.5 bridging OH per nm²", "notation": "A star marks what is bound to the surface. EtCp is ethylcyclopentadienyl and dmpd is 2,4-dimethylpentadienyl. Where an atom is called the face's, it may be the fragment's.", "series": [{"series": "Selective deposition: H₂ [hydrogen] on what Ru(EtCp)(dmpd) [(2,4-dimethylpentadienyl)(ethylcyclopentadienyl)ruthenium] leaves on each surface", "what_changes": "the surface"}, {"series": "Selective deposition: H₂ [hydrogen] on what each precursor leaves on hydroxylated monoclinic ZrO₂(-111), with 4.5 bridging OH per nm²", "what_changes": "the precursor"}, {"series": "Selective deposition: each co-reactant on what Ru(EtCp)(dmpd) [(2,4-dimethylpentadienyl)(ethylcyclopentadienyl)ruthenium] leaves on hydroxylated monoclinic ZrO₂(-111), with 4.5 bridging OH per nm²", "what_changes": "the co-reactant"}], "method": {"slab": "The slab was cut from the bulk crystal, with 3 trilayers, of which the lowest is held. Water was split on it, at places that were sought with the learned potential PET-MAD and ranked in r²SCAN+rVV10. Its back has the same ending, which is held too. It carries the product of the fastest first reaction that was found, O–H* + Ru(EtCp)(dmpd) → O–Ru(EtCp)* + Hdmpd. For this record DFT relaxed all but the 45 held atoms of the slab's 142 (RuZr₃₆C₇H₂₀O₇₈), in a periodic cell of 11.97 by 12.18 Å at 114° (1.33 nm²) that is 30 Å high.", "dft": "Plane-wave PAW DFT, with a cutoff of 540 eV (around which the plane waves fade out), the Γ point alone, Gaussian smearing of 0.01 eV and a dipole correction. Each gas is one molecule in a box, at the same cutoff. Structures were converged on r²SCAN+rVV10's own forces, to 0.03 eV/Å unless a doubt says otherwise, by our optimiser, in which a learned potential only chooses the next point. Each energy is then a single point with a search for lower electronic states, magnetic ones included. The values in HSE06-D3(BJ), optB88-vdW, rev-vdW-DF2 and ωB97M-V are such single points on r²SCAN+rVV10's structures, and not those methods' own minima or saddles.", "search_for_poses": "The bound state is the lowest unreacted one that the searches for reactions met, so only places near the reacting sites were tried.", "search_for_reactions": "The sorts of reaction were chosen by rule, from the molecule's groups and the face's sites. Each was searched with the potential PET-MAD (PET-MAD-S 1.6, learned from r²SCAN without spin), with D3(BJ) added, from many docked starts at a few sites of each kind, by climbing from half-made bonds and by driving them. A second search with a learned potential proposed further paths. DFT followed the likeliest paths of the likeliest sorts, going by their tops and by how firmly their products are held. A product is its own path's, and a lower one may lie at another site. A saddle has a negative curvature in DFT, and was followed down on both sides. No barrier was searched for between the gas, the bound state and a path's own start. A lower path, or another reaction altogether, may exist.", "warnings": "The optimiser's points go through the program's interface for dynamics, which can warn of a trajectory's energy whenever the search jumps to an unrelated structure. A real change of electronic state at a given structure shows against its single point, and is then listed as a doubt.", "states": "All of these are r²SCAN+rVV10's, unless a key names another method. An atom's number is its place in the cell, and a bonded neighbour is any atom within about 1.3 times the sum of the covalent radii, which at a saddle can be a mere contact. Energies count from the surface before the step, with any arriving gas far away. An imaginary wavenumber is from DFT's curvature along a direction that the optimiser's model gave, so its size is a lower limit. A slab's gap and edges are those of the whole thin slab at its k-points, surface states and underside included, so they aren't the material's own. Where a molecule has no bound empty level, its LUMO is a state of its box. The dipole is the whole cell's, and is positive where its positive end is on top. Lists of vibrations hold the other atoms still, and so can give a smaller imaginary one. Positions are those of the molecule and the atoms that hold it, with the vacuum along +z."}, "known_errors": ["This method's transition states missed our check against measurements: r²SCAN+rVV10 put 18 of 19, mostly of small molecules on silicon and metals, lower against the gas than experiments do, and was off by 0.38 eV on average (76% of their mean size, or 3.7 decades in a rate at 250 °C), and rev-vdW-DF2 by 0.30 eV (59%). A second check judged r²SCAN+rVV10's mean errors by pass marks that we fixed beforehand. Its measurements are mostly of small molecules, and its desorptions mostly of weakly bound ones, near 200 K. The 55 free-energy barriers to desorption from metals were 22% off, mostly too high, which passes, but is no better than guessing one value for all (rev-vdW-DF2 was 30% off, mostly too low, and misses). Without Au and Ag r²SCAN+rVV10's error is 32%, which would miss. The 31 on bare oxides and graphite were 18% off, which passes (rev-vdW-DF2 was 29% off, and misses). The 20 prefactors of desorption were 1.5 decades off, mostly too high, which only just passes, but is no better than guessing one value for all. The 16 free-energy barriers to a first reaction on metals were 26% off, mostly too low, which misses (rev-vdW-DF2 was 26% off, mostly too low, and misses). The 14 free-energy barriers to a layer's decomposition on metals were 51% off, mostly too high, which misses, and is no better than guessing one value for all (rev-vdW-DF2 was 50% off, and misses). The worst was four times too high, in a perfect layer that left its fragments no free site, and 3 more layers gave no value. The 10 chances that a precursor reacts at a collision were 4.2 decades off, too high in 8, which misses, and is no better than guessing one value for all (rev-vdW-DF2 was 4.0 decades off, too high in 8, and misses). About half of those references are our estimates from the dose that saturates a face, whereas the calculation is for its best site. The 12 chances that H₂ or CH₄ reacts at a collision with a metal were 1.6 decades off, too high in 12, which passes (rev-vdW-DF2 was 1.0 decades off, too high in 10, and passes). The 43 full layers' densities were 27% off, which misses. On metals the outcome was right for 42 of 43 molecules that react on heating, and 18 of 27 that leave whole, which misses. Another 5 of its slowest cases hadn't ended. No rate was checked for a precursor of Mo, Ru or Hf, on a native oxide, or for any precursor on a layer.", "In r²SCAN+rVV10, 39 bound states moved by 0.02 eV on average (1% of the binding), and by 0.2 eV at most. The tops of 34 fastest reactions moved by 0.11 eV (11% of the barrier): four were lower by 0.1 to 0.5 eV, and three were higher, the worst by 0.8 and 1.2 eV. Once a slower reaction's top fell by 0.5 eV, which made it the fastest. Both searches share their potentials and their rules for sites, so they can miss the same path.", "Outside the rates, energies are electronic ones, extrapolated to no smearing, with no zero-point, thermal or entropy terms and no spin–orbit coupling. They hold for this slab and coverage, and the slab's size wasn't varied for this case.", "The face is one ideal slab, without steps, defects or impurities other than any that its description names, and it carries one such molecule in each cell.", "These are calculated steps on ideal slabs, and no forecast of whether or where a film grows, even where the methods agree. A rule that we built on such steps called 22 of 50 published cases of selective deposition rightly (44%), where always saying “no selectivity” gets 25."], "doubts": ["Some of these results are doubtful; see the notes after them."], "binding": {"value": {"quantity": "adsorption energy, which is negative where it binds. With its sign turned it's the barrier to desorption, if none lies in the way of adsorption", "eV": {"r²SCAN+rVV10": -0.15, "HSE06-D3(BJ)": -0.17, "optB88-vdW": -0.14, "rev-vdW-DF2": -0.1, "ωB97M-V": -0.16}, "agreement": "The slab's 5 methods with dispersion agree on the sign, and span 0.07 eV, or 47% of r²SCAN+rVV10's value."}, "held_by": "no bond or hydrogen bond, going by distances", "shortest_distances_Å": {"its H to the face's Zr": 2.68}, "states": {"the surface alone": {"bonded_neighbours_Å": {"Zr100": "O79 1.97, O107 2.04, O113 2.10, O94 2.10, O109 2.20, O89 2.31"}, "bader_charges_e": {"Zr100": 2.63}, "gap_eV": {"r²SCAN+rVV10": 2.09, "HSE06-D3(BJ)": 3.3}, "band_edges_from_the_vacuum_eV": {"r²SCAN+rVV10": {"highest_filled": -4.81, "lowest_empty": -2.72}, "HSE06-D3(BJ)": {"highest_filled": -5.53, "lowest_empty": -2.24}}, "dipole_e_Å": 0.18}, "the free molecule": {"bonded_neighbours_Å": {"H143": "H144 0.74", "H144": "H143 0.74"}, "bader_charges_e": {"H143": 0.0, "H144": 0.0}, "homo_lumo_gap_eV": {"r²SCAN+rVV10": 10.91, "HSE06-D3(BJ)": 11.49}}, "the bound molecule": {"bonded_neighbours_Å": {"Zr100": "O79 1.98, O107 2.06, O94 2.10, O113 2.11, O109 2.16, O89 2.28", "H143": "H144 0.75", "H144": "H143 0.75"}, "bader_charges_e": {"Zr100": 2.64, "H143": 0.06, "H144": -0.06, "sum over the atoms from the gas": 0.0}, "gap_eV": {"r²SCAN+rVV10": 1.91, "HSE06-D3(BJ)": 3.12}, "dipole_e_Å": 0.14}}, "vibrations": {"method": "r²SCAN+rVV10, harmonic, with imaginary wavenumbers written as negative", "moving_atoms": "H2", "zero_point_energy_less_the_reactants_eV": 0.1, "wavenumbers_per_cm": [4218, 677, 447, 296, 207, 201]}, "positions_Å": "O79 -1.79 -0.80 12.42; O89 -3.87 0.05 13.68; O94 0.23 0.19 14.27; Zr100 -1.76 -0.45 14.37; O107 -2.14 1.53 14.78; O109 -0.61 -2.25 14.67; O113 -3.04 -1.93 15.15; H143 -0.60 -0.51 16.83; H144 -1.25 -0.17 16.99"}, "reactions": [{"sort": "scission of its H–H bond across the fragment's bond to the face", "equation": "Ru(EtCp)* + H₂ → RuH(EtCp)* + H*, with that H on an atom that held the fragment", "reacting_bonds": {"where_the_path's_search_began": "with its hydrogen going to an O atom bonded to one Ru and two Zr", "bonds_to_form": ["H144–O118", "Ru126–H143"], "bonds_to_break": ["H143–H144"], "bonds_free_to_break_or_stay": ["Ru126–O118"]}, "outcome": "One saddle was found on the path.", "doubts": ["Some of these results are doubtful; see the notes after them."], "values": [{"quantity": "barrier, from the bound molecule to the highest saddle", "eV": {"r²SCAN+rVV10": 0.55, "HSE06-D3(BJ)": 0.51, "optB88-vdW": 0.67, "rev-vdW-DF2": 0.61, "ωB97M-V": 0.53}, "agreement": "The slab's 5 methods with dispersion span 0.16 eV, or 29% of r²SCAN+rVV10's value."}, {"quantity": "energy of the highest saddle, from the reactants apart", "eV": {"r²SCAN+rVV10": 0.4, "HSE06-D3(BJ)": 0.34, "optB88-vdW": 0.53, "rev-vdW-DF2": 0.51, "ωB97M-V": 0.37}, "agreement": "The slab's 5 methods with dispersion agree on the sign, and span 0.19 eV, or 48% of r²SCAN+rVV10's value."}, {"quantity": "reaction energy with all the products on the surface, from the reactants apart", "eV": {"r²SCAN+rVV10": -0.89, "HSE06-D3(BJ)": -1.07, "optB88-vdW": -0.65, "rev-vdW-DF2": -0.68, "ωB97M-V": -1.09}, "agreement": "The slab's 5 methods with dispersion agree on the sign, and span 0.44 eV, or 49% of r²SCAN+rVV10's value."}], "states": [{"state": "the path's start", "is": "a minimum", "energy_eV": 0.19, "lengths_Å": {"H144–O118": 2.42, "Ru126–H143": 1.75, "H143–H144": 0.87, "Ru126–O118": 2.07}, "other_bonds_since_the_reactants": "Ru126–H144 formed, and Zr105–O118 parted"}, {"state": "the saddle", "is": "a saddle", "energy_eV": 0.4, "lengths_Å": {"H144–O118": 1.52, "Ru126–H143": 1.88, "H143–H144": 0.9, "Ru126–O118": 2.16}, "angles_deg": {"H143–H144–O118": 157, "Ru126–O118–H144": 57, "H144–H143–Ru126": 73, "O118–Ru126–H143": 71}, "imaginary_wavenumber_per_cm": 675, "bonded_neighbours_Å": {"O118": "Zr98 1.96, Ru126 2.16", "Ru126": "H144 1.83, H143 1.88, C131 2.12, C128 2.14, C127 2.14, C132 2.15, C133 2.16, O108 2.13, O118 2.16", "H143": "H144 0.90, Ru126 1.88", "H144": "H143 0.90, Ru126 1.83"}, "bader_charges_e": {"O118": -1.17, "Ru126": 0.8, "H143": -0.25, "H144": 0.24, "sum over the atoms from the gas": -0.01}, "gap_eV": {"r²SCAN+rVV10": 2.7, "HSE06-D3(BJ)": 3.82}, "dipole_e_Å": 0.21, "other_bonds_since_the_reactants": "Zr105–O118 parted"}, {"state": "the path's end", "is": "a minimum", "energy_eV": -0.89, "lengths_Å": {"H144–O118": 0.96, "Ru126–H143": 1.71, "H143–H144": 2.41, "Ru126–O118": 2.15}, "bonded_neighbours_Å": {"O118": "H144 0.96, Zr98 2.11, Ru126 2.15", "Ru126": "H143 1.71, O108 2.13, O118 2.15, C131 2.13, C132 2.15, C128 2.16, C133 2.17, C127 2.20", "H143": "Ru126 1.71, Zr105 2.15", "H144": "O118 0.96"}, "bader_charges_e": {"O118": -1.23, "Ru126": 0.72, "H143": -0.41, "H144": 0.58, "sum over the atoms from the gas": 0.17}, "gap_eV": {"r²SCAN+rVV10": 2.55, "HSE06-D3(BJ)": 3.55}, "dipole_e_Å": 0.1, "other_bonds_since_the_reactants": "Zr105–H143 formed, and Zr105–O118 parted"}], "vibrations_at_its_top": {"method": "r²SCAN+rVV10, harmonic, with imaginary wavenumbers written as negative", "moving_atoms": "H2O", "zero_point_energy_less_the_reactants_eV": 0.11, "wavenumbers_per_cm": [2340, 1605, 976, 752, 613, 557, 428, 205, -659]}, "positions_Å": {"the saddle": "Zr98 -3.61 9.51 14.43; O118 -3.38 10.13 16.28; Ru126 -1.80 8.86 17.03; H143 -1.20 10.64 17.04; H144 -2.07 10.66 16.81", "the path's end": "Zr98 -3.62 9.48 14.31; Zr105 -0.54 11.03 14.76; O118 -3.37 10.05 16.33; Ru126 -1.62 8.96 16.93; H143 -0.98 10.54 16.80; H144 -3.36 10.93 16.72"}, "notes_on_the_results": {"doubts": ["One of the potential's lowest adsorbed complexes reacted as DFT relaxed it, by this step or another, so there may be a way with no barrier."]}}, {"sort": "transfer of its hydrogen to the fragment's EtCp", "equation": "Ru(EtCp)* + H₂ → RuH* + EtCpH", "reacting_bonds": {"where_the_path's_search_began": "at the grafted Ru, with the molecule's hydrogen going straight to the EtCp", "bonds_to_form": ["H144–C131", "Ru126–H143"], "bonds_to_break": ["H143–H144"], "bonds_free_to_break_or_stay": ["Ru126–C127", "Ru126–C128", "Ru126–C131", "Ru126–C132", "Ru126–C133"]}, "outcome": "Two saddles were found on the path.", "doubts": ["Some of these results are doubtful; see the notes after them."], "values": [{"quantity": "barrier, from the bound molecule to the highest saddle", "eV": {"r²SCAN+rVV10": 0.49, "HSE06-D3(BJ)": 0.47, "optB88-vdW": 0.51, "rev-vdW-DF2": 0.5, "ωB97M-V": 0.6}, "agreement": "The slab's 5 methods with dispersion span 0.13 eV, or 27% of r²SCAN+rVV10's value."}, {"quantity": "energy of the highest saddle, from the reactants apart", "eV": {"r²SCAN+rVV10": 0.34, "HSE06-D3(BJ)": 0.3, "optB88-vdW": 0.37, "rev-vdW-DF2": 0.4, "ωB97M-V": 0.44}, "agreement": "The slab's 5 methods with dispersion agree on the sign, and span 0.14 eV, or 41% of r²SCAN+rVV10's value."}, {"quantity": "reaction energy with all the products on the surface, from the reactants apart", "eV": {"r²SCAN+rVV10": 0.15, "HSE06-D3(BJ)": 0.21, "optB88-vdW": 0.24, "rev-vdW-DF2": 0.25, "ωB97M-V": 0.33}, "agreement": "The slab's 5 methods with dispersion agree on the sign, and span 0.18 eV, or 120% of r²SCAN+rVV10's value."}, {"quantity": "reaction energy with the by-product in the gas, from the reactants apart", "eV": {"r²SCAN+rVV10": 2.98, "HSE06-D3(BJ)": 2.87, "optB88-vdW": 2.86, "rev-vdW-DF2": 2.83, "ωB97M-V": 3.04}, "agreement": "The slab's 5 methods with dispersion agree on the sign, and span 0.21 eV, or 7% of r²SCAN+rVV10's value."}, {"quantity": "desorption energy of the by-product, which includes the surface's relaxation afterwards, with no barrier searched for", "eV": {"r²SCAN+rVV10": 2.84, "HSE06-D3(BJ)": 2.67, "optB88-vdW": 2.62, "rev-vdW-DF2": 2.59, "ωB97M-V": 2.7}, "agreement": "The slab's 5 methods with dispersion agree on the sign, and span 0.25 eV, or 9% of r²SCAN+rVV10's value."}], "notes": ["HSE06-D3(BJ)'s values are less sure, since the program warned of the surface after the step (dispersion reference change)."], "states": [{"state": "saddle 1", "is": "a saddle", "energy_eV": 0.34, "lengths_Å": {"H144–C131": 3.46, "Ru126–H143": 2.22, "H143–H144": 0.76, "Ru126–C127": 2.12, "Ru126–C128": 2.14, "Ru126–C131": 2.18, "Ru126–C132": 2.13, "Ru126–C133": 2.1}, "angles_deg": {"H143–H144–C131": 109, "Ru126–C131–H144": 40, "H144–H143–Ru126": 83, "C127–Ru126–H143": 98, "C128–Ru126–H143": 90, "C131–Ru126–H143": 118, "C132–Ru126–H143": 155, "C133–Ru126–H143": 134}, "imaginary_wavenumber_per_cm": 280, "bonded_neighbours_Å": {"Ru126": "O118 2.04, O108 2.15, C133 2.10, C127 2.12, C132 2.13, C128 2.14, C131 2.18", "C127": "H134 1.08, C133 1.43, C128 1.44, Ru126 2.12", "C128": "C131 1.43, C127 1.44, C129 1.50, Ru126 2.14", "C131": "H140 1.08, C132 1.43, C128 1.43, Ru126 2.18", "C132": "H141 1.08, C131 1.43, C133 1.44, Ru126 2.13", "C133": "H142 1.08, C127 1.43, C132 1.44, Ru126 2.10", "H143": "H144 0.76", "H144": "H143 0.76"}, "bader_charges_e": {"Ru126": 0.83, "C127": -0.12, "C128": -0.09, "C131": -0.11, "C132": -0.15, "C133": -0.08, "H143": 0.03, "H144": -0.04}, "gap_eV": {"r²SCAN+rVV10": 2.23, "HSE06-D3(BJ)": 3.48}, "dipole_e_Å": 0.19, "other_bonds_since_the_reactants": "Zr105–O118 parted"}, {"state": "the path's end", "is": "a minimum", "energy_eV": 0.15, "lengths_Å": {"H144–C131": 1.09, "Ru126–H143": 1.67, "H143–H144": 3.94, "Ru126–C127": 2.12, "Ru126–C128": 2.18, "Ru126–C131": 2.69, "Ru126–C132": 2.28, "Ru126–C133": 2.17}, "bonded_neighbours_Å": {"Ru126": "H143 1.67, O118 2.05, O108 2.06, O115 2.37, C127 2.12, C133 2.17, C128 2.18, C132 2.28", "C127": "H134 1.08, C128 1.42, C133 1.44, Ru126 2.12", "C128": "C127 1.42, C129 1.50, C131 1.52, Ru126 2.18", "C131": "H144 1.09, H140 1.10, C132 1.52, C128 1.52", "C132": "H141 1.09, C133 1.40, C131 1.52, Ru126 2.28", "C133": "H142 1.08, C132 1.40, C127 1.44, Ru126 2.17", "H143": "Ru126 1.67, Zr105 2.14", "H144": "C131 1.09"}, "bader_charges_e": {"Ru126": 0.98, "C127": -0.1, "C128": -0.1, "C131": 0.06, "C132": -0.17, "C133": -0.09, "H143": -0.35, "H144": -0.01}, "gap_eV": {"r²SCAN+rVV10": 2.42, "HSE06-D3(BJ)": 3.65}, "dipole_e_Å": 0.2, "other_bonds_since_the_reactants": "Zr105–H143 and O115–Ru126 formed, and Zr105–O118 parted"}, {"state": "the surface after the step", "is": "a minimum", "lengths_Å": {"Ru126–H143": 1.6}, "bonded_neighbours_Å": {"Ru126": "H143 1.60, O118 1.85, O108 1.96", "H143": "Ru126 1.60, Zr105 2.36"}, "bader_charges_e": {"Ru126": 0.65, "H143": -0.25}, "gap_eV": {"r²SCAN+rVV10": 1.46, "HSE06-D3(BJ)": 2.8}, "band_edges_from_the_vacuum_eV": {"r²SCAN+rVV10": {"highest_filled": -4.69, "lowest_empty": -3.23}, "HSE06-D3(BJ)": {"highest_filled": -5.43, "lowest_empty": -2.62}}, "dipole_e_Å": -0.12, "other_bonds_since_the_reactants": "Zr105–H143 formed, and Zr105–O118 parted"}], "notes_on_the_results": {"doubts": ["One of the potential's lowest adsorbed complexes reacted as DFT relaxed it, by this step or another, so there may be a way with no barrier."]}}], "rates": {"about": "Rates are by transition-state theory, from each named method's energies on r²SCAN+rVV10's structures, with a value for each temperature. The spread is the range of the methods' logarithms. rev-vdW-DF2 and optB88-vdW are close kin, so their agreement shows little. Gases are ideal, with their translation, rigid rotation, symmetry number and spin. Calculated vibrations are r²SCAN+rVV10's harmonic ones, of the whole molecule and of the surface's light atoms that it engages. A small imaginary one counts as real, and any under 50 cm⁻¹ is raised to that. Estimated vibrations come from a rule of ours, which turns a gas's rigid motions into soft vibrations and is fitted to calculated ones, so their prefactors are only typical ones. On 919 calculated states, most of them outside that fit, it misses the free energy's thermal part by 12% on average (about 13-fold in a rate at 280 °C), and by far more with bulky ligands, so it's shifted to match a like calculated state where there is one. Where H₂ meets a precursor's fragment, the estimate for a top or an added product is instead the median of the like calculated ones, which misses those by 7% on average. Every site is taken to cover 0.2 nm², to match the calculated one, to ignore its neighbours and to trap each molecule that strikes it while it's empty. Desorption follows from that by detailed balance. “At once” marks a constant over kT/h, about 10¹³ s⁻¹, where this theory fails and no spread is given. A reaction's rate is how fast an unreacted site is converted for good, if that were its only reaction. A product can fall back until its by-product leaves, or until a further step uses it up, which is assumed to take a second. Only the time that a site spends unreacted is counted, so a rate can exceed that step's. The rate includes the wait for a molecule, so it can't exceed the collisions, and methods that all reach that limit may still differ on the barrier. Tunnelling, other conformers and a weakly bound molecule's free gliding are left out, so the spread isn't the whole error. These are single steps on an ideal face, and not rates of growth.", "celsius": [150, 250, 350, 450], "gas_pressure_Pa": 10, "log10_collisions_with_a_site_per_second": [5.3, 5.2, 5.2, 5.1], "the_whole_molecule": {"vibrations": "calculated", "entropy_of_adsorption_J_per_mol_K_at_250_C_and_1_bar": -99, "desorption": {"log10_rate_constant_per_second": {"r²SCAN+rVV10": ["at once", "at once", "at once", "at once"], "rev-vdW-DF2": ["at once", "at once", "at once", "at once"], "optB88-vdW": ["at once", "at once", "at once", "at once"], "HSE06-D3(BJ)": ["at once", "at once", "at once", "at once"], "ωB97M-V": ["at once", "at once", "at once", "at once"]}}, "log10_share_of_sites_taken_if_it_did_not_react": {"r²SCAN+rVV10": [-8.3, -8.5, -8.6, -8.7], "rev-vdW-DF2": [-8.8, -8.9, -8.9, -9.0], "optB88-vdW": [-8.4, -8.5, -8.6, -8.7], "HSE06-D3(BJ)": [-8.0, -8.2, -8.4, -8.5], "ωB97M-V": [-8.2, -8.4, -8.5, -8.6], "spread": [0.8, 0.7, 0.5, 0.5]}}, "reactions": [{"equation": "Ru(EtCp)* + H₂ → RuH(EtCp)* + H*, with that H on an atom that held the fragment", "note": "By r²SCAN+rVV10 at 250 °C its product mostly falls back, so its rate rests on the assumed further step, and would be higher if that is quicker.", "vibrations": "calculated", "over_its_transition_state_from_the_bound_molecule": {"log10_prefactor_per_second_at_250_C": 11.7, "arrhenius_activation_energy_eV_at_250_C": {"r²SCAN+rVV10": 0.51, "rev-vdW-DF2": 0.58, "optB88-vdW": 0.64, "HSE06-D3(BJ)": 0.47, "ωB97M-V": 0.49}, "log10_rate_constant_per_second": {"r²SCAN+rVV10": [5.6, 6.8, 7.6, 8.1], "rev-vdW-DF2": [4.8, 6.1, 7.0, 7.7], "optB88-vdW": [4.1, 5.6, 6.6, 7.3], "HSE06-D3(BJ)": [6.1, 7.2, 7.9, 8.4], "ωB97M-V": [5.9, 7.0, 7.7, 8.3], "spread": [2.0, 1.6, 1.3, 1.1]}}, "log10_reverse_rate_constant_per_second": {"r²SCAN+rVV10": [-1.3, 1.4, 3.3, 4.6], "rev-vdW-DF2": [0.0, 2.5, 4.1, 5.4], "optB88-vdW": [0.1, 2.5, 4.2, 5.4], "HSE06-D3(BJ)": [-2.6, 0.4, 2.4, 3.8], "ωB97M-V": [-3.2, -0.2, 1.9, 3.5], "spread": [3.3, 2.7, 2.3, 1.9]}, "log10_rate_of_first_reaching_its_product_per_site_per_second": {"r²SCAN+rVV10": [-2.7, -1.7, -1.0, -0.5], "rev-vdW-DF2": [-4.0, -2.8, -1.9, -1.3], "optB88-vdW": [-4.3, -3.0, -2.1, -1.4], "HSE06-D3(BJ)": [-1.9, -1.1, -0.5, -0.1], "ωB97M-V": [-2.3, -1.4, -0.7, -0.3], "spread": [2.4, 1.9, 1.6, 1.3]}, "log10_rate_per_site_per_second_if_it_were_the_only_reaction": {"r²SCAN+rVV10": [-2.8, -3.2, -4.3, -5.1], "rev-vdW-DF2": [-4.3, -5.2, -6.1, -6.7], "optB88-vdW": [-4.6, -5.5, -6.3, -6.8], "HSE06-D3(BJ)": [-1.9, -1.6, -2.9, -3.9], "ωB97M-V": [-2.3, -1.6, -2.7, -3.8], "spread": [2.7, 3.9, 3.6, 3.0]}}, {"equation": "Ru(EtCp)* + H₂ → RuH* + EtCpH", "note": "By r²SCAN+rVV10 at 150 °C its product mostly falls back, so its rate rests on the assumed further step, and would be higher if that is quicker.", "vibrations": "calculated and estimated", "over_its_transition_state_from_the_bound_molecule": {"log10_prefactor_per_second_at_250_C": 13.0, "log10_rate_constant_per_second": {"r²SCAN+rVV10": [7.4, 8.4, 9.2, 9.7], "rev-vdW-DF2": [7.2, 8.3, 9.1, 9.6], "optB88-vdW": [7.0, 8.2, 9.0, 9.5], "HSE06-D3(BJ)": [7.5, 8.6, 9.3, 9.8], "ωB97M-V": [6.0, 7.4, 8.3, 8.9], "spread": [1.5, 1.2, 1.0, 0.9]}}, "log10_rate_per_site_per_second_if_it_were_the_only_reaction": {"r²SCAN+rVV10": [-14.3, -13.8, -13.4, -12.6], "rev-vdW-DF2": [-15.5, -14.7, -14.1, -11.7], "optB88-vdW": [-15.4, -14.6, -14.1, -11.9], "HSE06-D3(BJ)": [-15.0, -14.4, -13.9, -12.0], "ωB97M-V": [-16.5, -15.6, -14.9, -13.1], "spread": [2.2, 1.8, 1.5, 1.4]}}]}, "notes_on_the_results": {"doubts": ["Every OH bridges two Zr, whereas half of those on the like face of HfO₂ are terminal, so the two differ in their sites as well as their cation.", "The fragment is taken as given. By r²SCAN+rVV10 at 250 °C and 10 Pa it forms at 10^-4.8 s⁻¹ for each site.", "The face has rearranged under the bound molecule, in that 1 of its Zr–O bonds parted. The binding includes that, and no barrier to it was searched for.", "D3's coefficients for Ru switch near these structures, by a step of about 0.11 eV for each such atom, so HSE06-D3(BJ)'s values are less sure."]}, "run_times": ["r²SCAN+rVV10 relaxation, with the learned potential PET-MAD choosing the steps, 10 runs (127 to 144 atoms): 106 to 302 s each on 16 vCPUs (AMD EPYC, Intel Xeon).", "r²SCAN+rVV10 single point, with a search for lower electronic states, 18 runs (127 to 144 atoms): 141 to 588 s each on 16 vCPUs (AMD EPYC, Intel Xeon).", "r²SCAN+rVV10 relaxation of a molecule in the DFT code, with the learned potential PET-MAD choosing the steps, 2 runs (2 to 17 atoms): 13 to 31 s each on 8 vCPUs (AMD EPYC).", "r²SCAN+rVV10 single point of a molecule in the DFT code, with a search for lower electronic states, 2 runs (2 to 17 atoms): 18 to 50 s each on 8 vCPUs (AMD EPYC).", "search for the step's paths with the learned potential PET-MAD and D3(BJ), 2 runs (144 atoms): 3,638 to 5,774 s each on 16 vCPUs (AMD EPYC, Intel Xeon).", "first guesses at the step's saddles with the learned potential PET-MAD and D3(BJ), 2 runs (144 atoms): 369 to 626 s each on 16 vCPUs (AMD EPYC, Intel Xeon).", "searches for saddles and their ends with a learned potential, and not DFT, 5 runs (144 atoms): 3 to 236 s each on one shared H100.", "turning groups about their bonds, with no energies: 3 s on 4 vCPUs (Intel Xeon).", "checks of the proposed structures with the learned potential PET-MAD and D3(BJ) (144 atoms): 811 s on 8 vCPUs (AMD EPYC).", "r²SCAN+rVV10 search for saddles and their ends in the DFT code, with the learned potential PET-MAD choosing the steps, 2 runs (144 atoms): 1,078 to 1,222 s each on 32 vCPUs (AMD EPYC, Intel Xeon).", "anneals by molecular dynamics, and relaxations with a learned potential, and not DFT, 2 runs (127 to 144 atoms): 61 to 70 s each on one shared H100.", "rev-vdW-DF2 single point of a molecule in the DFT code, with a search for lower electronic states, 2 runs (2 to 17 atoms): 10 to 37 s each on 8 vCPUs (AMD EPYC).", "optB88-vdW single point of a molecule in the DFT code, with a search for lower electronic states, 2 runs (2 to 17 atoms): 10 to 37 s each on 8 vCPUs (AMD EPYC).", "HSE06-D3(BJ) single point of a molecule in the DFT code, with a search for lower electronic states, 2 runs (2 to 17 atoms): 9 to 47 s each on 8 vCPUs (AMD EPYC, Intel Xeon).", "ωB97M-V single point of a molecule in the DFT code, with a search for lower electronic states, 2 runs (2 to 17 atoms): 25 to 105 s each on 8 vCPUs (AMD EPYC).", "rev-vdW-DF2 single point, with a search for lower electronic states (142 atoms): 134 s on 16 vCPUs (AMD EPYC).", "optB88-vdW single point, with a search for lower electronic states (142 atoms): 159 s on 16 vCPUs (Intel Xeon).", "HSE06-D3(BJ) single point, with a search for lower electronic states (142 atoms): 615 s on 16 vCPUs (AMD EPYC).", "ωB97M-V single point, with a search for lower electronic states (142 atoms): 3,127 s on 16 vCPUs (Intel Xeon).", "rev-vdW-DF2 single points on 3 structures in the DFT code, with a search for lower electronic states (144 atoms): 170 s on 16 vCPUs (AMD EPYC).", "optB88-vdW single points on 3 structures in the DFT code, with a search for lower electronic states (144 atoms): 221 s on 16 vCPUs (AMD EPYC).", "HSE06-D3(BJ) single points on 3 structures in the DFT code, with a search for lower electronic states (144 atoms): 1,517 s on 16 vCPUs (AMD EPYC).", "a run of the DFT code that needed more memory (144 atoms): 3,937 s on 16 vCPUs (AMD EPYC).", "ωB97M-V single points on 3 structures in the DFT code, with a search for lower electronic states (144 atoms): 3,856 s on 32 vCPUs (AMD EPYC).", "r²SCAN+rVV10 search for saddles and their ends in the DFT code, with the learned potential PET-MAD choosing the steps, 2 runs (144 atoms): 611 to 1,099 s each on 16 vCPUs (AMD EPYC).", "rev-vdW-DF2 single points on 6 structures in the DFT code, with a search for lower electronic states (144 atoms): 422 s on 16 vCPUs (AMD EPYC).", "optB88-vdW single points on 6 structures in the DFT code, with a search for lower electronic states (144 atoms): 423 s on 16 vCPUs (AMD EPYC).", "HSE06-D3(BJ) single points on 6 structures in the DFT code, with a search for lower electronic states (144 atoms): 3,806 s on 16 vCPUs (AMD EPYC).", "ωB97M-V single points on 6 structures in the DFT code, with a search for lower electronic states (144 atoms): 13,597 s on 16 vCPUs (AMD EPYC).", "r²SCAN+rVV10 force constants by finite differences in the DFT code, 4 runs (142 to 144 atoms): 129 to 212 s each on 16 vCPUs (AMD EPYC).", "r²SCAN+rVV10 force constants by finite differences in the DFT code (2 atoms): 25 s on 8 vCPUs (AMD EPYC)."]}